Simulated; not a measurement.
{"formula": "Tl3Cd2NiF9", "space_group": "P-3m1", "property": "electric field gradients and quadrupole couplings", "method": {"name": "r²SCAN+U (U = 2.4 eV on Ni)", "program": "our DFT code", "known_error": "In our tests on 74 crystals, none a known magnet or with a U, 83 quadrupole couplings lay typically 10% from the measured ones, but small ones can be far off, and in four salts with nearly degenerate d orbitals Fe's Mössbauer splittings were mostly 1.6 to 3 times too large."}, "notes": ["The gradients are for atoms at rest. Vzz is the tensor's principal value of largest size. A coupling is the size of eQVzz/h, for the isotope's tabulated quadrupole moment Q (Stone, IAEA, INDC(NDS)-0833, 2021). A site's number counts its element's sites in the structure's order.", "Spin–orbit coupling is left out, which can move the gradients at and beside Tl. In our tests it moved some heavy elements' by next to nothing, and Bi's in Bi₂Se₃ by over half.", "The gradient at Ni is less sure than the known error says. In our repeats of gradients over 0.3 × 10²¹ V/m² that passed our other checks, our DFT code's and VASP's sizes differed by over a quarter at 17 of 48 sites of Ni and 12 of 44 of Ir, against 4% of all others.", "We haven't compared a gradient at Tl1 and Tl2 with measurement, so the known error doesn't cover it.", "The gradients are those of the magnetic state, whose order, uneven filling of the orbitals or slight distortion can give a site a gradient or an asymmetry that the structure's symmetry forbids. Where it makes a site's atoms differ, the largest is given. An NQR line leaves out the hyperfine field of that order, which would split it.", "The remaining notes are on the crystal's structure and ground state.", "In our tests on five chlorides and bromides, the gap in r²SCAN with a U was up to 1.5 eV too narrow. We have tested no fluoride, whose gap may be several eV too narrow.", "With spin–orbit coupling a gap in r²SCAN+U is usually too narrow, so it needn't be nearer the real one than the gap without.", "r²SCAN+U can choose the wrong magnetic order, or give one to a crystal that really has none."], "caution": "The crystal's structure or ground state is in some doubt; see the notes after the results.", "structure": {"cell": {"a": 6.066, "c": 7.445}, "sites": [["Tl", "1a", 0, 0, 0], ["Tl", "2d", "1/3", "2/3", 0.3324], ["Cd", "2d", "1/3", "2/3", 0.8195], ["Ni", "1b", 0, 0, 0.5], ["F", "3e", 0.5, 0, 0], ["F", "6i", 0.1572, 0.8428, 0.6549]], "relaxed_in": "r²SCAN+U (U = 2.4 eV on Ni)", "starting_structure": "a calculated one from the Alexandria database"}, "values": {"sites": {"Tl1": {"Vzz_1e21_V_per_m2": -0.3, "asymmetry": 0.01}, "Tl2": {"Vzz_1e21_V_per_m2": 0.29, "asymmetry": 0.0}, "Cd": {"Vzz_1e21_V_per_m2": -0.4, "asymmetry": 0.03}, "Ni": {"Vzz_1e21_V_per_m2": 0.015, "asymmetry": 0.09, "Vzz_axis": "along c", "isotope": "61Ni", "quadrupole_coupling_size_MHz": 0.059, "highest_NQR_line_MHz": 0.029}, "F1": {"Vzz_1e21_V_per_m2": 7.41, "asymmetry": 0.01}, "F2": {"Vzz_1e21_V_per_m2": 8.74, "asymmetry": 0.0}}}, "ground_state": {"method": "r²SCAN+U", "program": "our DFT code", "energy_above_hull_meV_per_atom": 0, "magnetic_order": "antiferromagnetic"}, "notes_on_the_results": {"notes": ["By Löwdin's projections, Ni's d orbitals hold 8.18 electrons, and dxy + dx²−y² − (dxz + dyz)/2 − dz² is −0.01, with z along the axis of Vzz. These counts move charge from anions to cations, so they compare only between sites with like neighbours, and to about 0.03 electron. A positive imbalance makes Vzz more positive, but uneven p orbitals, which aren't counted, often outweigh it.", "The remaining notes are on the crystal's structure and ground state.", "The ground state's band edges weren't searched for again with spin–orbit coupling, so its gap with that may be too wide."]}, "run_times": {"this_property": ["Our DFT code, r²SCAN+U single point with electric field gradients (30 atoms, 72 k-points, spin-polarised): 53 s on 16 vCPUs (Intel Xeon).", "Our DFT code, r²SCAN+U single point (30 atoms, 72 k-points, spin-polarised): 63 s on 16 vCPUs (Intel Xeon).", "Together these used 31 vCPU-minutes."]}}